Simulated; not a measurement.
{"formula": "KAgZn2Cl6", "space_group": "C2/c", "property": "effective masses", "method": {"name": "r²SCAN+rVV10 without spin–orbit coupling or phonons, as the bare bands' conductivity masses, averaged over each edge's carriers at 300 K", "program": "The DFT code and BoltzTraP2 26.3.1", "known_error": "We have no test on bands as narrow as its holes', whose masses depend strongly on the functional, and whose real carriers often hop as small polarons, while in our tests the electrons' masses of 12 semiconductors were 8% off HSE06's."}, "notes": ["A carrier's mass is the harmonic mean over directions.", "The distance to the next band is the least at one k-point, among the states within 0.1 eV of the edge.", "A density-of-states mass gives the effective density of states at 300 K, and can lie under the conductivity mass where a band isn't parabolic.", "Coordinates of k are in the reciprocal axes of the conventional cell.", "The remaining notes are on the crystal's structure and ground state.", "r²SCAN+rVV10 puts Cu's and Ag's filled d levels too high, so such a compound's gap is typically 1 to 2 eV too narrow, and can close."], "structure": {"cell": {"a": 12.746, "b": 13.045, "c": 6.438, "beta": 99.47}, "sites": [["K", "4e", 0, 0.102, 0.25], ["Ag", "4e", 0, 0.7155, 0.25], ["Zn", "8f", 0.1957, 0.4195, 0.2646], ["Cl", "8f", 0.1205, 0.2803, 0.1019], ["Cl", "8f", 0.1277, 0.0951, 0.6927], ["Cl", "8f", 0.1392, 0.4317, 0.5885]], "relaxed_in": "r²SCAN+rVV10", "starting_structure": "a calculated one from the Alexandria database"}, "values": {"electron_mass_mₑ": 0.43, "electron_masses_by_direction_mₑ": {"at 20° from the normal to the ab plane": 0.38, "at 20° from a": 0.43, "along b": 0.5}, "electron_density_of_states_mass_mₑ": 0.42, "effective_density_of_conduction_states_at_300_K_per_cm3": 6.9e+18, "conduction_bottom_at": "Γ", "distance_to_the_next_conduction_band_eV": 1.56, "hole_mass_mₑ": 6.8, "hole_masses_by_direction_mₑ": {"at 8° from [10−1]": 3.8, "along b": 10, "at 29° from [101]": 12}, "hole_density_of_states_mass_mₑ": 5.9, "effective_density_of_valence_states_at_300_K_per_cm3": 3.6e+20, "valence_top_at": "zone-boundary point k = (0, 1, 0)", "distance_to_the_next_valence_band_eV": 0.0}, "ground_state": {"method": "r²SCAN+rVV10", "program": "dft", "energy_above_hull_meV_per_atom": 34, "magnetic_order": "none"}, "run_times": {"this_property": ["r²SCAN+rVV10 single point with band energies, 6 runs (20 atoms, 24 k-points): from 13 s (bands at 26 k-points) to 2.1 min (bands at 320 k-points) on 16 vCPUs, summing to 4.4 min.", "BoltzTraP2, band interpolation and Boltzmann transport (20 atoms, 3 bands, 494 irreducible k-points): 12 s on 4 vCPUs (Intel Xeon).", "Together these used 72 vCPU-minutes."]}}